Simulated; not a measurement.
{"material": "amorphous Sb₃₇Ge₂₃Te₄₀", "nominal_atomic_percent": {"Ge": 23.0, "Sb": 37.0, "Te": 40.0}, "how_its_cells_were_made": "A learned potential (a NEP) cooled 6 melts of about 99 atoms (starting temperature 1200 K) at 0.7 K/ps, under 0.3 GPa, and another, PET-MAD, annealed them. VASP, in r²SCAN+rVV10 without spin, then relaxed each glass's atoms and volume at 0 K. The melts were cooled under a load, which was chosen to bring six trial glasses near their measured densities. So fast a quench leaves more disorder than a real glass has, and the composition may really crystallise or unmix.", "cell": "Number 5 of 6. One cell's values scatter about the glass's.", "atoms_in_the_cell": {"Ge": 23, "Sb": 38, "Te": 41}, "structure": {"method": "A learned potential's quench, last relaxed in r²SCAN+rVV10 by our DFT code.", "cubic_cell_side_angstrom": 14.913, "positions_angstrom": {"Ge": [[5.4, 5.06, 6.63], [2.65, 10.94, 2.36], [7.17, 3.26, 6.86], [13.99, 4.02, 11.82], [6.57, 4.68, 2.9], [13.97, 3.71, 9.28], [9.03, 6.37, 0.03], [13.36, 8.46, 1.69], [2.62, 12.43, 8.93], [9.88, 12.46, 8.77], [3.5, 5.26, 8.35], [11.73, 13.39, 3.87], [13.39, 11.0, 0.78], [7.06, 4.19, 9.6], [5.07, 11.8, 5.71], [5.86, 4.67, 14.02], [7.89, 3.49, 13.26], [9.11, 5.5, 12.66], [13.3, 13.38, 1.91], [9.26, 6.68, 6.36], [10.29, 9.59, 12.59], [1.4, 3.57, 1.85], [6.75, 6.16, 0.88]], "Sb": [[3.77, 13.99, 4.69], [7.68, 11.34, 5.41], [8.92, 2.31, 0.52], [6.42, 2.16, 2.05], [12.3, 7.54, 4.12], [11.24, 2.38, 5.48], [11.35, 5.3, 11.17], [8.41, 13.88, 6.83], [4.45, 5.64, 4.17], [10.05, 1.8, 8.12], [14.51, 7.61, 7.47], [4.88, 1.03, 8.05], [11.08, 8.5, 7.94], [14.66, 9.54, 11.05], [13.77, 14.69, 12.78], [2.26, 12.66, 11.63], [11.85, 8.15, 10.77], [0.42, 0.04, 2.75], [0.48, 3.97, 5.63], [10.2, 4.67, 1.68], [5.95, 12.19, 13.68], [1.52, 2.71, 12.25], [9.96, 12.82, 14.58], [14.1, 12.83, 7.26], [2.71, 5.96, 1.32], [5.12, 8.29, 1.13], [0.67, 6.98, 10.12], [4.48, 6.18, 12.28], [6.52, 13.84, 9.15], [11.96, 11.47, 5.87], [5.85, 8.19, 3.95], [7.52, 12.49, 2.74], [0.12, 1.7, 14.58], [12.84, 1.26, 8.97], [7.88, 10.92, 11.78], [12.67, 4.28, 0.21], [1.37, 9.08, 13.45], [10.33, 8.61, 0.22]], "Te": [[7.66, 2.03, 11.17], [3.65, 9.72, 4.93], [12.36, 11.15, 13.15], [12.41, 12.66, 9.52], [2.19, 14.88, 0.58], [2.59, 2.73, 4.2], [1.08, 8.16, 2.12], [6.14, 0.99, 5.49], [7.53, 14.36, 14.63], [8.87, 9.99, 8.69], [4.61, 12.92, 2.08], [12.89, 5.29, 7.46], [7.41, 10.19, 0.88], [12.75, 7.07, 14.31], [13.86, 4.44, 2.74], [1.75, 5.59, 13.56], [6.7, 7.29, 7.25], [2.45, 14.61, 7.39], [13.85, 9.95, 4.49], [1.52, 3.31, 8.23], [11.81, 14.9, 0.34], [12.11, 1.92, 11.89], [4.4, 2.83, 0.2], [0.75, 0.36, 10.61], [4.26, 3.93, 10.62], [13.59, 0.95, 6.01], [3.63, 10.07, 12.0], [0.9, 11.62, 14.67], [1.07, 10.68, 7.76], [9.71, 4.54, 8.8], [9.24, 13.28, 11.26], [8.51, 4.3, 4.68], [1.23, 12.59, 4.2], [9.94, 0.45, 3.83], [9.64, 8.42, 4.19], [3.28, 7.7, 9.32], [7.44, 6.61, 10.99], [1.61, 6.57, 5.78], [5.05, 11.48, 8.38], [4.53, 14.24, 12.03], [10.36, 11.62, 2.42]]}}, "density": {"method": "The volume that VASP's r²SCAN+rVV10 gave after the learned potential's quench.", "known_error": "It was about 4% under the measured density in 32 chalcogenide glasses and films.", "g_per_cm3": 5.77}, "thermal_conductivity": {"method": "Calculated by the harmonic theory of Allen and Feldman, in r²SCAN+rVV10 without spin, by our plane-wave PAW DFT code. That relaxed the cell's atoms again at its volume, to 0.003 eV/Å, and found its force constants by perturbation theory, at 300 eV and Γ. They were interpolated to 4×4×4 wavevectors. The long-ranged forces of the Born charges are left out in this cell, where the filled and empty levels at that k-point, which may be a defect's, lie within 0.5 eV, and the levels there are smeared by 0.05 eV. A mode's diffusivity sums its couplings to the others by the heat flux, and we gave that sum's delta function a Gaussian's standard deviation of 0.29 meV, which is four spacings of the lower half of the modes. The modes have Bose–Einstein statistics, and the structure is frozen at every temperature. Anharmonicity, the long free paths of sound waves, any electrons' heat and a film's interfaces are left out.", "known_error": "It usually reads low, and it failed its check on changes. For about 35 chalcogenide glasses and films at room temperature, it gave a median of about 0.75 of the measured value, and 0.6 to 1.15 for eight in ten. Most bulk selenides read about 0.7, as did Ge₂Sb₂Te₅, the best-measured film, while one laboratory's films and two Te-rich glasses mostly read high. It followed the changes among bulk Ge–Ga–Se glasses, but among like tellurides it did worse than assuming none. Other temperatures are unchecked, and many such glasses soften or crystallise below 600 K.", "at_300_k_w_per_m_k": 0.155, "along_x_y_and_z_at_300_k_w_per_m_k": [0.171, 0.131, 0.163], "by_temperature_w_per_m_k": {"100 K": 0.145, "150 K": 0.151, "200 K": 0.153, "250 K": 0.154, "300 K": 0.155, "400 K": 0.155, "500 K": 0.156, "600 K": 0.156}}, "run_times": ["r²SCAN+rVV10 relaxation, perturbation theory and Allen–Feldman sums in our DFT code (102 atoms): 2,800 s on 16 vCPUs (AMD EPYC)."]}